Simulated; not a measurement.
{"formula": "SrCaCrF7", "space_group": "Pnma", "property": "lattice thermal conductivity", "of": {"temperature_K": 300}, "method": {"name": "the phonons' Boltzmann equation with three-phonon, four-phonon and isotope scattering but none by spins, and wave-like tunnelling between branches, on forces from r²SCAN+U", "program": "The DFT code, phono3py 4.13 and FourPhonon 1.3, with our own scripts for the force constants", "known_error": "In our test of r²SCAN near 300 K on 7 crystals with such strongly damped phonons, it was typically a factor of 1.4 from the measured value, and mostly too low. None of those was a metal or a magnet, or held hydrogen."}, "notes": ["The crystal is taken as perfectly ordered, and any mixing of its elements on one kind of site, as in a solid solution, would usually lower the conductivity, and greatly if their masses differ widely.", "The conductivity is a mean over directions, for the perfect lattice as it is at 0 K, whether or not that survives to this temperature.", "The force constants were fitted to the forces in 36 randomly displaced supercells, with Born charges found by perturbation theory with PBEsol+U, on the crystal as relaxed in that, with a U of 2.8 eV on Cr.", "The forces are those of the ferromagnetic state that was calculated, at 0 K. Heat that the spins carry is left out, and so is their scattering of phonons. That scattering would lower the lattice's part, above all where the spins are disordered. In our test at 300 K, MnF₂, MnO and MnTe, and NiO and Fe₂O₃ with a U, came out at 0.7 to 1.4 times their measured conductivities, but Cr₂O₃ at 3.4 times.", "The strongest bonds set the cubic forces' share, which says little of a loosely held atom.", "The carriers' medians are weighted by the heat that each mode carries, and that of the free path needn't be the product of the other two. These medians follow whichever modes still carry the heat, so more scattering can raise them.", "Branches are counted from the lowest at each wavevector.", "The phonons' mesh has 125 wavevectors, and a listed mode's share of the heat is that of all its equivalent wavevectors together. The modes nearest Γ also stand for the longer waves that the mesh misses, so their shares, and those of the lowest frequencies, depend on the mesh. The four-phonon rates are sampled at random, so the lifetime and share of a mode that is scattered mostly that way can be far off.", "Tunnelling between branches is in the conductivity, and is left out of the shares of the heat and of the medians.", "An element's sites are numbered in the order in which the structure lists them.", "The heat capacity and the diffusivity too are the vibrations' alone.", "Wavevectors q are in the reciprocal axes of the conventional cell.", "The remaining notes are on the crystal's structure and ground state.", "In our tests on five chlorides and bromides, the gap in r²SCAN with a U was up to 1.5 eV too narrow. We have tested no fluoride, whose gap may be several eV too narrow.", "r²SCAN+U can choose the wrong magnetic order, or give one to a crystal that really has none."], "caution": "Some of these results are doubtful; see the notes after them.", "values": {"conductivity_W_per_m_K": 1.4, "conductivity_by_axis_W_per_m_K": {"a": 1.2, "b": 1.3, "c": 1.6}, "isotopically_pure_conductivity_W_per_m_K": 1.4, "conductivity_in_100_nm_grains_W_per_m_K": 1.3, "conductivity_by_axis_within_one_100_nm_grain_W_per_m_K": {"a": 1.2, "b": 1.2, "c": 1.4}, "frequency_below_which_heat_is_carried_in_100_nm_grains_cm-1": {"50%": 75, "90%": 297}, "percent_of_heat_by_the_lowest_three_branches_in_100_nm_grains": 40, "lattice_thermal_diffusivity_mm2_per_s": 0.56, "isochoric_heat_capacity_MJ_per_m3_K": 2.47, "heat_carriers": {"median_free_path_nm": 4.5, "median_speed_km_per_s": 1.8, "median_lifetime_ps": 1.7, "percent_of_heat_capacity_that_carries_half_the_heat": 1.0}, "frequency_below_which_heat_is_carried_cm-1": {"50%": 57, "90%": 273}, "percent_of_heat_by_frequency_cm-1": {"0 to 50": 45, "50 to 100": 20, "100 to 150": 12, "150 to 200": 8, "200 to 250": 3, "250 to 300": 3, "300 to 350": 2, "350 to 400": 1, "400 to 450": 1, "over 450": 5}, "percent_of_heat_by_branch": {"1": 27, "2": 11, "3": 9, "4": 3, "5": 2, "6": 2, "7 to 120": 46}, "modes_that_carry_the_most_heat": [{"branch": 1, "at": "q = (0, 1/5, 0)", "equivalent_wavevectors": 2, "frequency_cm-1": 15, "speed_km_per_s": 1.7, "lifetime_ps": 57, "percent_of_heat": 4.8}, {"branch": 3, "at": "q = (0, 0, 1/5)", "equivalent_wavevectors": 2, "frequency_cm-1": 42, "speed_km_per_s": 5.9, "lifetime_ps": 7.0, "percent_of_heat": 4.7}, {"branch": 1, "at": "q = (1/5, 0, 1/5)", "equivalent_wavevectors": 4, "frequency_cm-1": 23, "speed_km_per_s": 2.3, "lifetime_ps": 17, "percent_of_heat": 3.9}, {"branch": 1, "at": "q = (1/5, 0, 0)", "equivalent_wavevectors": 2, "frequency_cm-1": 14, "speed_km_per_s": 1.6, "lifetime_ps": 49, "percent_of_heat": 3.5}, {"branch": 1, "at": "q = (1/5, 1/5, 1/5)", "equivalent_wavevectors": 8, "frequency_cm-1": 40, "speed_km_per_s": 2.7, "lifetime_ps": 5.9, "percent_of_heat": 3.5}, {"branch": 1, "at": "q = (0, 0, 1/5)", "equivalent_wavevectors": 2, "frequency_cm-1": 18, "speed_km_per_s": 2.6, "lifetime_ps": 26, "percent_of_heat": 3.4}, {"branch": 2, "at": "q = (0, 1/5, 1/5)", "equivalent_wavevectors": 4, "frequency_cm-1": 41, "speed_km_per_s": 3.6, "lifetime_ps": 5.0, "percent_of_heat": 2.9}, {"branch": 2, "at": "q = (0, 1/5, 0)", "equivalent_wavevectors": 2, "frequency_cm-1": 25, "speed_km_per_s": 2.6, "lifetime_ps": 14, "percent_of_heat": 2.6}], "heat_capacity_weighted_anharmonic_linewidth_percent_of_frequency": 4.9, "cubic_forces_at_classical_thermal_displacements_percent_of_harmonic": 19, "four_phonon_percent_of_heat_carrying_phonons_scattering": 19, "tunnelling_percent_of_conductivity": 39}, "structure": {"cell": {"a": 7.936, "b": 7.298, "c": 9.847}, "sites": [["Sr", "4c", 0.1967, 0.25, 0.1087], ["Ca", "4c", 0.3791, 0.25, 0.7562], ["Cr", "4c", 0.1833, 0.25, 0.4445], ["F", "4c", 0.1237, 0.25, 0.8606], ["F", "4c", 0.3927, 0.25, 0.3554], ["F", "4c", 0.4625, 0.25, 0.9769], ["F", "8d", 0.1152, 0.065, 0.3172], ["F", "8d", 0.2396, 0.5769, 0.0775]], "relaxed_in": "r²SCAN+U (U = 1 eV on Cr)", "starting_structure": "a calculated one from the Materials Project"}, "ground_state": {"method": "r²SCAN+U", "program": "dft", "energy_above_hull_meV_per_atom": 1, "magnetic_order": "ferromagnetic", "kind_of_order_is_decided_in_this_method": false}, "notes_on_the_results": {"notes": ["The conductivity would be 19% higher without four-phonon scattering, and unchanged in the relaxation-time approximation.", "Our own correction for the longest sound waves, which phono3py's mesh samples poorly, gives 9% of the conductivity.", "The grains' walls are taken to scatter every phonon. The conductivity in grains includes 0.54 W/(m K) of tunnelling, which was calculated again with the walls' scattering added to the modes' widths. The values by axis within one grain include tunnelling.", "Tunnelling isn't calculated again for the mean values without four-phonon scattering and with one isotope of each element, but is held at 0.54 W/(m K).", "By the fitted force constants, the lowest optical mode at Γ is 51 cm⁻¹, moving the atoms mostly along b, with 54% of its kinetic energy on F (25% on F2 and 16% on F5), 21% on Sr and 15% on Cr; and the lowest mode of the waves that double the cell, at q = (1/2, 0, 0), is 34 cm⁻¹, moving the atoms mostly along b, with 41% of its kinetic energy on F (13% on F5 and 12% on F4), 29% on Sr, 17% on Cr and 13% on Ca. Under 40 cm⁻¹ the fit can be off by tens of cm⁻¹, and can hide a weak instability. A mode can be low because its atoms are heavy, so these shares needn't show which atom is held most loosely.", "At 300 K its phonons are strongly damped. Heat then also shifts their frequencies, which is left out, and can change the value by a third or more.", "A separate calculation of its harmonic spectrum, by frozen waves, found no imaginary mode at its own wavevectors.", "The remaining notes are on the crystal's structure and ground state.", "The magnetic order is undecided, since the lowest states are too close to rank with confidence."]}, "run_times": {"this_property": ["Drawing of randomly displaced supercells: 3 s on 4 vCPUs (AMD EPYC).", "r²SCAN+U single point, 40 runs (spin-polarised): from 23 s (120 atoms, 2 k-points) to 1.9 min (200 atoms, 4 k-points) on 16 vCPUs (AMD EPYC), summing to 35 min.", "PBEsol+U single point (40 atoms, 24 k-points, spin-polarised): 48 s on 4 vCPUs (AMD EPYC).", "PBEsol+U single point (40 atoms, 72 k-points, spin-polarised): 26 s on 16 vCPUs (AMD EPYC).", "PBEsol+U relaxation (40 atoms, 24 k-points, spin-polarised, 5 steps): 21 s on 16 vCPUs (AMD EPYC).", "PBEsol+U single point with band energies, 2 runs (40 atoms, 72 k-points, spin-polarised): 46 s (bands at 32 k-points) and 58 s (bands at 45 k-points) on 16 vCPUs (AMD EPYC).", "PBEsol+U DFPT permittivity and Born charges with their ground state (40 atoms, 24 k-points, further k-points of its own for the field's response, spin-polarised): 84 s on 16 vCPUs (AMD EPYC).", "phono3py and FourPhonon, phonon Boltzmann transport with three-phonon scattering and randomly sampled four-phonon processes, after a fit of force constants to given forces (40 atoms, 125 three-phonon q-points): 7.1 min on 16 vCPUs (AMD EPYC).", "Together these used 12 vCPU-hours."]}}